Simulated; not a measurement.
{"formula": "SrCuP2", "space_group": "Cmcm", "property": "plasma frequency and Fermi velocity", "method": {"name": "r²SCAN", "program": "The DFT code and BoltzTraP2 26.3.1", "known_error": "In our tests on 28 metals, its plasma frequencies missed the measured ones by 13% in the median and were mostly too high, most of all in the magnets Fe and FeSn, at 1.7 and 2.6 times the measured."}, "notes": ["BoltzTraP2 interpolated the bands from 240 irreducible k-points. The sums over the Fermi surface are at 300 K, without spin–orbit coupling. The plasma frequency is Drude's, unscreened. All electrons are taken to have one mean free path λ, which isn't calculated. Correlations that make electrons heavier are left out."], "values": {"plasma_frequency_eV": 5.55, "rms_fermi_velocity_1e5_m_per_s": 9.4, "resistivity_times_mean_free_path_1e-16_ohm_m2": 15.9, "lowest_plasma_frequency_eV": 1.22, "highest_plasma_frequency_eV": 7.62, "resistivity_times_mean_free_path_along_best_axis_1e-16_ohm_m2": 8.96, "resistivity_times_mean_free_path_along_worst_axis_1e-16_ohm_m2": 211}, "structure": {"cell": {"a": 4.374, "b": 15.938, "c": 4.301}, "sites": [["Sr", "4c", 0, 0.1047, 0.25], ["Cu", "4c", 0, 0.3176, 0.25], ["P", "4c", 0, 0.4682, 0.25], ["P", "4c", 0, 0.7499, 0.25]], "relaxed_in": "r²SCAN", "starting_structure": "a calculated one from the Alexandria database"}, "ground_state": {"method": "r²SCAN", "program": "dft", "energy_above_hull_meV_per_atom": 90, "magnetic_order": "none"}, "notes_on_the_results": {"notes": ["The plasma frequency is 7.62 eV along c, 5.74 along a and 1.22 along b, with a root mean square of 5.55. On their own k-mesh, these sums have 0.25 states per eV and atom at the Fermi level.", "The resistivity times λ is 8.96 × 10⁻¹⁶ Ω m² along c, 13.8 along a and 211 along b, with a harmonic mean of 15.9."]}, "run_times": {"this_property": ["r²SCAN single point with band energies (8 atoms, 320 k-points, bands at 102 k-points): 15 s on 4 vCPUs (AMD EPYC).", "r²SCAN single point with band energies, 2 runs (8 atoms, 320 k-points): 8 s (bands at 240 k-points) and 10 s (bands at 320 k-points) on 16 vCPUs (AMD EPYC).", "BoltzTraP2, band interpolation and Boltzmann transport, 2 runs (8 atoms, 5 bands): 13 s (102 irreducible k-points) and 13 s (240 irreducible k-points) on 4 vCPUs (Intel Xeon).", "Together these used 7.5 vCPU-minutes."]}}